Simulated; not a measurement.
{"formula": "La3Sb2Se", "space_group": "P-3m1", "property": "Bader charges", "method": {"name": "r²SCAN+rVV10, with Bader's analysis of the density", "program": "our DFT code", "known_error": "In our tests on over 100 crystals, our DFT code's and VASP's mean charges of an element differed by 0.01 e in the median, and by about 0.3 e at most, in perchlorates, where our DFT code's match a calculation with all the electrons."}, "notes": ["A Bader charge is not an oxidation state: in a salt it's usually smaller, and in an alloy it also counts how the atoms share the space.", "Our own script averages the atoms' charges, and gives any maximum of the density on a bond between two like atoms of a non-metal or metalloid to those atoms.", "Electrons between the atoms, as in an electride, count as an atom's unless the density has a maximum there.", "The values leave out spin–orbit coupling."], "caution": "The crystal's structure or ground state is in some doubt; see the notes after the results.", "structure": {"cell": {"a": 4.522, "c": 11.019}, "sites": [["La", "1a", 0, 0, 0], ["La", "2d", "1/3", "2/3", 0.3424], ["Sb", "2d", "1/3", "2/3", 0.8258], ["Se", "1b", 0, 0, 0.5]], "relaxed_in": "r²SCAN+rVV10", "starting_structure": "a calculated one from the Open Quantum Materials Database"}, "values": {"mean_charges_e": {"La": 1.58, "Sb": -1.64, "Se": -1.46}, "mean_basin_volumes_Å3": {"La": 24.2, "Sb": 43.6, "Se": 35.3}}, "ground_state": {"method": "r²SCAN+rVV10", "program": "our DFT code", "energy_above_hull_meV_per_atom": 6, "magnetic_order": "none"}, "notes_on_the_results": {"notes": ["The remaining notes are on the crystal's structure and ground state.", "Another structure of this formula, one from Alexandria in space group Fddd, lies 6 meV per atom below the crystal."]}, "run_times": {"this_property": ["Our DFT code, r²SCAN+rVV10 single point with Bader charges (6 atoms, 605 k-points): 25 s on 4 vCPUs (AMD EPYC)."]}}